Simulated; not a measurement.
{"material": "amorphous SiO₂/largely crystalline HfO₂ with an oxide layer of 50% Ba and 50% Rb", "family": "dipole layers between amorphous silica and largely crystalline hafnia", "design": {"dopant": "Ba", "codopant": "Rb", "share": 50}, "added_cations_1e14_per_cm2": {"Ba": 3.63, "Rb": 3.63}, "method": "Learned potentials made this structure. NEP89 quenched the two films, and PET-MAD relaxed them, and then, with every mass set to 25 u, melted the middle of the stack at 5000 K, held it at 3200 K for 4.5 ps, cooled it to 1400 K in 9 ps and then to 100 K, and relaxed it. r²SCAN at 500 eV (PAW, Γ point, dipole correction) then relaxed it for up to 12 steps, towards 0.12 eV/Å. Atoms tagged 0 stayed where the potentials put them, and those tagged 2 moved as one body. The undoped stacks' and crystalline oxides' values were calculated beforehand in the DFT code, with the same PAW files. A threshold shift is the vacuum step of a blank, which is the same stack with a layer of HfO₂, less this stack's.", "check_against_measurements": "This method missed its check: for six elements, differences between mean shifts were 0.32 V off, where 0.25 was allowed and predicting no change gives 0.44. That supports a large change's direction, and not its size. The other quantities are unchecked. No measured shift was compared for Ba. No measured shift was compared for Rb.", "limits": "There is no silicon channel, gate metal or fixed charge, and the layer was put at the interface by hand. The potentials have no explicit long-range electrostatics. PET-MAD's energies favour large dipoles more than r²SCAN's do, so it probably exaggerates differences between layers. The slab's free faces can set its gap. The melt's height is fixed by an assumed volume for each oxide, which the added thickness mostly repeats.", "note": "This is one small glass. Its step scatters from glass to glass by 0.6 to 1.2 V, depending on the layer, so only the mean of many is a prediction. A state's shares are as the DFT code divides it among the atoms, and another division would give other shares.", "zero_of_the_shifts": "The blank only adds HfO₂ to HfO₂, which should shift nothing, yet its vacuum step lies 0.26 ± 0.05 V from that of the stack with no layer, for an unknown cause. So the zero of these shifts is unsure by about that much, and those from the blank were mostly more negative than the measured ones.", "threshold_shift_of_all_cells_V": {"mean": -1.64, "standard_error": 0.106, "cells": 126, "mean_from_the_stack_with_no_layer": -1.378}, "r2SCAN": {"vacuum_step_hafnia_less_silica_eV": 2.199, "slab_gap_eV": 1.703, "highest_filled_state_shares": {"O": 0.95, "Si": 0.0, "Hf": 0.04, "Rb": 0.0, "Ba": 0.01}, "lowest_empty_state_shares": {"O": 0.66, "Si": 0.31, "Hf": 0.0, "Rb": 0.0, "Ba": 0.02}, "threshold_shift_V": -3.749, "largest_force_left_eV_per_angstrom": 0.105, "dopants": {"Ba": {"effective_coordination_number": 4.73, "oxygen_bond_angstrom": 2.637, "share_of_its_oxygens_on_Si": 0.44, "share_of_its_oxygens_on_Hf": 0.67}, "Rb": {"effective_coordination_number": 4.92, "oxygen_bond_angstrom": 2.861, "share_of_its_oxygens_on_Si": 0.56, "share_of_its_oxygens_on_Hf": 0.56}}, "Si_O_Si_bridges": 43, "oxygens_on_one_Si": 10, "O_O_bonds": 0}, "structure_from_the_learned_potentials": {"cell_angstrom": [10.5, 10.5, 30.0], "elements": "O O Si O O O O O O O Si O O O Si Si O O Si Si O O Si Si O O Si O Si Si O Si Si Si Si Si O Si Si O Si O Si O O O O O Si O O O O O O Si O O O O O O O Si O O Si O O O O O Hf O O Hf O O O O O Hf Hf Hf O Hf O O O O Hf O O O Hf O O Hf Hf O O O O O O O Hf O O O Hf Hf Hf O O O O O O O O Hf O O O Hf Hf Hf O Hf O Hf O O Hf O O O O Hf Hf Hf O O Rb O O Ba Ba Ba O O O Rb Rb Rb Ba O", "tags": "01011101001011010000100101111100011100000000010100001111011111011111100021121221221111222221221111221121121221112112212122112112122221121122122111111111111111", "positions_angstrom": [[8.918, 8.432, 8.566], [2.531, 4.235, 16.496], [9.775, 1.052, 7.332], [8.161, 10.256, 10.333], [0.184, 7.805, 12.588], [5.842, 0.423, 11.265], [4.837, 8.443, 8.164], [9.844, 5.619, 13.818], [6.283, 1.078, 8.78], [0.777, 1.049, 6.745], [6.619, 7.663, 13.643], [5.702, 6.305, 5.735], [0.484, 9.722, 10.197], [5.018, 6.718, 10.191], [7.134, 6.383, 6.608], [2.674, 4.143, 11.652], [3.78, 4.45, 5.48], [2.109, 9.531, 5.62], [1.842, 8.138, 6.461], [5.511, 2.351, 8.134], [8.167, 7.617, 13.129], [2.535, 3.349, 7.434], [4.111, 5.93, 6.131], [7.986, 3.908, 10.62], [6.579, 3.515, 7.911], [9.811, 7.888, 15.199], [1.866, 0.279, 10.422], [3.948, 5.115, 11.862], [9.671, 7.284, 13.739], [9.494, 9.939, 9.496], [4.159, 5.885, 7.755], [8.142, 3.76, 7.633], [2.794, 3.078, 9.003], [2.956, 1.361, 13.011], [3.166, 5.456, 17.344], [10.204, 4.31, 12.932], [8.94, 2.442, 7.033], [2.239, 0.499, 6.318], [9.228, 8.556, 6.975], [8.087, 7.658, 6.206], [5.133, 6.892, 8.598], [8.111, 5.044, 6.608], [3.501, 2.99, 6.17], [4.367, 2.756, 9.203], [4.866, 2.257, 6.66], [1.874, 0.536, 12.018], [2.849, 6.98, 5.812], [6.572, 4.7, 10.9], [3.508, 9.333, 8.493], [3.264, 0.193, 7.599], [6.653, 6.576, 8.15], [2.259, 8.384, 8.03], [4.258, 0.454, 13.202], [1.253, 4.633, 12.279], [3.199, 2.704, 12.098], [5.804, 0.029, 12.885], [0.204, 7.961, 6.518], [2.341, 4.254, 10.014], [7.635, 2.325, 10.761], [5.944, 6.371, 12.812], [6.453, 7.652, 15.221], [6.928, 0.734, 13.724], [8.663, 4.085, 9.144], [6.968, 0.916, 10.282], [3.115, 9.776, 10.004], [9.173, 4.421, 11.597], [5.404, 5.739, 11.454], [2.0, 1.687, 9.581], [2.449, 1.748, 14.457], [9.102, 10.183, 6.723], [2.8, 1.732, 5.387], [9.939, 0.973, 8.952], [10.26, 7.954, 24.186], [3.275, 10.211, 18.92], [1.565, 2.619, 20.582], [6.76, 2.706, 24.189], [1.467, 5.137, 20.973], [1.513, 3.999, 24.56], [3.26, 1.231, 22.799], [7.815, 4.428, 16.331], [10.258, 9.205, 22.603], [3.26, 2.705, 24.186], [3.304, 2.232, 16.293], [10.438, 9.173, 20.35], [0.194, 10.157, 18.712], [6.104, 4.232, 17.156], [8.51, 1.56, 24.613], [3.26, 6.482, 22.801], [6.761, 6.481, 22.8], [8.508, 9.249, 24.561], [8.51, 5.369, 23.088], [6.366, 10.294, 18.61], [10.261, 6.483, 22.797], [1.509, 1.558, 24.611], [1.429, 1.215, 18.963], [5.054, 3.224, 15.84], [4.531, 0.784, 16.904], [10.228, 3.618, 20.323], [3.26, 7.955, 24.188], [5.01, 1.559, 24.612], [1.558, 10.416, 20.957], [7.565, 7.92, 19.519], [10.259, 1.232, 22.8], [1.549, 1.434, 16.953], [6.684, 5.186, 18.959], [5.01, 6.809, 24.613], [6.575, 6.481, 20.445], [6.759, 9.204, 22.604], [10.259, 3.956, 22.606], [8.453, 2.708, 20.637], [4.864, 1.177, 18.958], [6.808, 9.542, 20.355], [6.761, 7.954, 24.188], [10.196, 7.58, 19.179], [10.354, 4.964, 18.794], [5.006, 4.0, 24.561], [8.506, 4.001, 24.563], [3.286, 2.467, 18.626], [6.76, 1.232, 22.801], [4.95, 2.592, 20.609], [8.512, 6.808, 24.613], [5.01, 0.118, 23.088], [8.193, 5.337, 21.016], [10.312, 2.359, 18.775], [3.26, 3.955, 22.603], [3.243, 3.734, 20.453], [6.761, 3.566, 20.402], [1.509, 0.119, 23.085], [5.096, 7.992, 20.317], [5.01, 5.369, 23.088], [5.009, 9.249, 24.561], [8.508, 0.12, 23.088], [6.76, 3.954, 22.605], [1.826, 7.89, 20.473], [3.374, 9.112, 20.558], [1.508, 9.249, 24.559], [8.627, 10.156, 20.925], [6.318, 2.659, 18.466], [3.26, 9.203, 22.603], [10.26, 2.705, 24.189], [1.251, 6.33, 19.308], [1.509, 5.369, 23.088], [1.509, 6.809, 24.613], [5.024, 0.026, 20.932], [9.669, 0.2, 13.287], [4.708, 5.819, 17.012], [5.834, 8.905, 12.937], [10.44, 3.514, 16.458], [8.626, 6.826, 17.267], [4.909, 8.591, 17.028], [3.074, 5.104, 18.967], [2.2, 6.787, 17.431], [10.037, 2.975, 13.718], [1.283, 9.254, 16.345], [6.832, 3.512, 13.793], [7.544, 0.987, 16.482], [0.592, 6.847, 10.534], [5.078, 5.169, 21.023]]}, "structure_after_r2SCAN": {"cell_angstrom": [10.5, 10.5, 30.0], "elements": "O O Si O O O O O O O Si O O O Si Si O O Si Si O O Si Si O O Si O Si Si O Si Si Si Si Si O Si Si O Si O Si O O O O O Si O O O O O O Si O O O O O O O Si O O Si O O O O O Hf O O Hf O O O O O Hf Hf Hf O Hf O O O O Hf O O O Hf O O Hf Hf O O O O O O O Hf O O O Hf Hf Hf O O O O O O O O Hf O O O Hf Hf Hf O Hf O Hf O O Hf O O O O Hf Hf Hf O O Rb O O Ba Ba Ba O O O Rb Rb Rb Ba O", "tags": "01011101001011010000100101111100011100000000010100001111011111011111100021121221221111222221221111221121121221112112212122112112122221121122122111111111111111", "positions_angstrom": [[8.918, 8.432, 8.566], [1.874, 4.014, 16.363], [9.775, 1.052, 7.332], [8.148, 10.254, 10.307], [-0.0, 7.942, 12.726], [5.802, 0.389, 11.238], [4.837, 8.443, 8.164], [9.726, 5.664, 13.784], [6.283, 1.078, 8.78], [0.777, 1.049, 6.745], [6.43, 7.628, 13.617], [5.702, 6.305, 5.735], [0.493, 9.682, 10.11], [4.972, 6.693, 10.174], [7.134, 6.383, 6.608], [2.565, 4.117, 11.667], [3.78, 4.45, 5.48], [2.109, 9.531, 5.62], [1.842, 8.138, 6.461], [5.511, 2.351, 8.134], [7.974, 7.584, 13.087], [2.535, 3.349, 7.434], [4.111, 5.93, 6.131], [7.956, 3.909, 10.619], [6.579, 3.515, 7.911], [9.436, 7.849, 15.278], [1.852, 0.25, 10.362], [3.894, 5.024, 11.789], [9.444, 7.32, 13.796], [9.485, 9.937, 9.494], [4.159, 5.885, 7.755], [8.142, 3.76, 7.633], [2.794, 3.078, 9.003], [2.804, 1.269, 13.003], [2.488, 5.235, 17.23], [10.107, 4.353, 12.93], [8.94, 2.442, 7.033], [2.239, 0.499, 6.318], [9.228, 8.556, 6.975], [8.087, 7.658, 6.206], [5.133, 6.892, 8.598], [8.111, 5.044, 6.608], [3.501, 2.99, 6.17], [4.367, 2.756, 9.203], [4.866, 2.257, 6.66], [1.825, 0.439, 11.94], [2.849, 6.98, 5.812], [6.528, 4.683, 10.858], [3.508, 9.333, 8.493], [3.264, 0.193, 7.599], [6.653, 6.576, 8.15], [2.259, 8.384, 8.03], [4.215, 0.543, 13.176], [1.173, 4.695, 12.279], [3.0, 2.679, 12.173], [5.724, -0.023, 12.867], [0.204, 7.961, 6.518], [2.264, 4.209, 10.012], [7.614, 2.323, 10.75], [5.799, 6.318, 12.793], [6.206, 7.578, 15.18], [6.903, 0.604, 13.68], [8.663, 4.085, 9.144], [6.953, 0.902, 10.3], [3.126, 9.764, 9.99], [9.132, 4.482, 11.558], [5.337, 5.687, 11.424], [2.005, 1.661, 9.528], [2.042, 1.424, 14.359], [9.102, 10.183, 6.723], [2.8, 1.732, 5.387], [9.939, 0.973, 8.952], [9.532, 7.665, 24.042], [2.564, 9.962, 18.772], [0.868, 2.34, 20.426], [6.031, 2.417, 24.045], [0.744, 4.848, 20.823], [0.784, 3.71, 24.417], [2.532, 0.942, 22.655], [7.151, 4.219, 16.178], [9.53, 8.916, 22.459], [2.532, 2.416, 24.043], [2.67, 2.01, 16.244], [9.737, 8.909, 20.235], [-0.495, 9.866, 18.551], [5.448, 3.973, 17.013], [7.782, 1.271, 24.469], [2.532, 6.193, 22.657], [6.033, 6.192, 22.657], [7.78, 8.96, 24.417], [7.782, 5.08, 22.944], [5.694, 10.083, 18.532], [9.532, 6.194, 22.653], [0.78, 1.269, 24.467], [0.742, 0.943, 18.826], [4.375, 3.009, 15.681], [3.839, 0.515, 16.796], [9.531, 3.347, 20.199], [2.532, 7.666, 24.044], [4.281, 1.27, 24.468], [0.849, 10.156, 20.804], [6.687, 7.641, 19.195], [9.531, 0.943, 22.656], [0.835, 1.218, 16.778], [5.967, 4.908, 18.805], [4.282, 6.52, 24.469], [5.84, 6.192, 20.283], [6.031, 8.915, 22.46], [9.531, 3.667, 22.462], [7.746, 2.422, 20.464], [4.179, 0.922, 18.842], [6.053, 9.221, 20.244], [6.033, 7.665, 24.044], [9.418, 7.26, 19.203], [9.65, 4.69, 18.66], [4.277, 3.71, 24.418], [7.778, 3.712, 24.419], [2.588, 2.216, 18.48], [6.032, 0.943, 22.657], [4.243, 2.322, 20.474], [7.784, 6.519, 24.469], [4.282, -0.171, 22.944], [7.462, 5.058, 20.857], [9.613, 2.081, 18.637], [2.531, 3.666, 22.459], [2.547, 3.47, 20.32], [6.057, 3.297, 20.272], [0.78, -0.17, 22.942], [4.366, 7.726, 20.229], [4.281, 5.08, 22.945], [4.281, 8.96, 24.417], [7.78, -0.169, 22.944], [6.031, 3.665, 22.461], [1.13, 7.629, 20.311], [2.655, 8.862, 20.419], [0.78, 8.96, 24.415], [7.892, 9.817, 20.747], [5.626, 2.401, 18.321], [2.532, 8.914, 22.46], [9.532, 2.416, 24.045], [0.542, 6.067, 19.199], [0.781, 5.08, 22.945], [0.78, 6.52, 24.469], [4.297, -0.241, 20.786], [9.691, 0.244, 13.672], [4.028, 5.606, 16.873], [5.627, 8.856, 12.889], [9.815, 3.376, 16.398], [8.034, 6.594, 17.17], [4.514, 8.388, 16.951], [2.402, 4.856, 18.841], [1.454, 6.506, 17.322], [9.933, 2.991, 13.645], [1.048, 9.018, 16.311], [6.299, 3.258, 13.746], [7.719, 0.633, 17.237], [0.489, 6.907, 10.75], [4.358, 4.894, 20.864]]}, "run_times": ["melt and quench of 2 cells with the learned potential PET-MAD, 64 runs (158 atoms): 2,030 to 7,822 s each on 4 vCPUs (AMD EPYC, Intel Xeon).", "r²SCAN relaxation, 126 runs (158 atoms): 132 to 1,208 s each on 16 vCPUs (AMD EPYC, Intel Xeon).", "HSE06 single point, 4 runs (158 atoms): 403 to 913 s each on 16 vCPUs (AMD EPYC, Intel Xeon)."]}